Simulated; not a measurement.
{"formula": "MoIr3Al2", "space_group": "P4/mmm", "property": "relaxed structure and formation energy", "method": {"name": "r²SCAN", "program": "our DFT code", "known_error": "On alloys and other crystals with few anions or none in our tests, it missed measured formation enthalpies by 0.05 eV per atom and volumes by 1.5% on average. Its competing phases and elements may have used any of our builds. Put on one zero, their energies agreed within 0.13 meV per atom in nine of ten, but about one magnetic run in fifty ended in another state."}, "notes": ["A learned potential took the relaxation's first steps, and DFT finished it. No distortion of lower symmetry was looked for, except any that an order of spins or orbitals brings, so the crystal may be unstable against one.", "The values with spin–orbit coupling rest on a further run, with no atom moved. All the others leave it out. In our tests on six compounds, our DFT code and VASP differed by 0.01 eV per atom on average in the coupling's effect on the formation energy.", "The hull is built from a list of measured and predicted phases of these elements, in the same method. Most of those were relaxed by a learned potential and then loosely by DFT, which in a few left the potential's cell as it was.", "In our tests the cohesive energies of 22 transition metals missed by 0.4 eV per atom on average, and a compound carries its elements' errors in proportion.", "The states at the Fermi level are averaged over about 0.1 eV.", "A label such as Ir1 counts that element's sites, in the structure's order.", "The formation energy is relative to bcc Mo, fcc Ir and fcc Al.", "Our list of phases has no other structure of this formula, so none was compared."], "values": {"formation_energy_eV_per_atom": -0.783, "energy_above_hull_meV_per_atom": 21, "cohesive_energy_eV_per_atom": 6.48, "band_gap_eV": 0.0, "states_at_fermi_level_per_eV_per_atom": 0.19, "unenhanced_sommerfeld_coefficient_mJ_per_K2_per_mol_of_atoms": 0.44, "density_g_per_cm3": 14.52, "volume_Å3_per_atom": 13.85, "magnetic_order": "none", "formation_energy_with_spin_orbit_eV_per_atom": -0.762, "band_gap_with_spin_orbit_eV": 0.0, "states_at_fermi_level_with_spin_orbit_per_eV_per_atom": 0.19, "dimensions_of_bonding": 3, "is_polar": false, "nearest_neighbours_Å": {"Ir–Al": 2.57, "Mo–Ir": 2.76}, "neighbours": {"Mo": "8 Ir at 2.76 Å and 4 Mo at 2.88 Å [cuboctahedron]", "Ir1": "8 Al at 2.57 Å and 4 Ir at 2.88 Å", "Ir2": "4 Al at 2.57 Å, 4 Mo at 2.76 Å and 4 Ir at 2.88 Å", "Al": "8 Ir at 2.57 Å and 4 Al at 2.88 Å"}, "shortest_distances_of_other_pairs_Å": {"Mo–Al": 3.44}, "lowest_mixture_of_other_formulas": [{"formula": "IrAl", "space_group": "Pm-3m", "share_of_atoms": 0.667, "formation_energy_eV_per_atom": -1.037, "structure_is_from": "the Materials Project"}, {"formula": "MoIr", "space_group": "Pmma", "share_of_atoms": 0.333, "formation_energy_eV_per_atom": -0.34, "structure_is_from": "the Materials Project"}], "energy_above_that_mixture_meV_per_atom": 21}, "structure": {"cell": {"a": 2.882, "c": 10.006}, "sites": [["Mo", "1a", 0, 0, 0], ["Ir", "1d", 0.5, 0.5, 0.5], ["Ir", "2h", 0.5, 0.5, 0.1868], ["Al", "2g", 0, 0, 0.3437]], "relaxed_in": "r²SCAN", "before_relaxation": {"source": "a calculated one from the Alexandria database", "space_group": "P4/mmm", "cell": {"a": 2.893, "c": 10.157}, "sites": [["Mo", "1a", 0, 0, 0], ["Ir", "1d", 0.5, 0.5, 0.5], ["Ir", "2h", 0.5, 0.5, 0.1848], ["Al", "2g", 0, 0, 0.3436]]}}, "notes_on_the_results": {"notes": ["No lower state came from starting with parallel or opposed spins. The first, coarse run had moments, which died in the relaxation."]}, "run_times": {"relaxation_and_ground_state": ["The learned potential PET-MAD, first guess at the structure, which DFT may not use (6 atoms): 12 s on 4 vCPUs (Intel Xeon).", "Our DFT code, r²SCAN single point, 11 runs: from 4 s (6 atoms, 400 k-points, light settings) to 20 s (12 atoms, 200 k-points, spin-polarised, light settings) on 4 vCPUs (AMD EPYC), summing to 1.8 min.", "Our DFT code, r²SCAN relaxation, 3 runs (6 atoms): from 7 s to 9 s (both of those: 486 k-points, spin-polarised, 5 steps) on 16 vCPUs (AMD EPYC), summing to 24 s.", "Our DFT code, r²SCAN single point with band energies (6 atoms, 512 k-points, bands at 256 k-points): 9 s on 4 vCPUs (AMD EPYC).", "Our DFT code, r²SCAN single point with density of states (6 atoms, 200 k-points, 1,600-point k-mesh for the density of states): 7 s on 4 vCPUs (AMD EPYC).", "Our DFT code, r²SCAN+SOC single point with density of states (6 atoms, 200 k-points, 1,600-point k-mesh for the density of states): 12 s on 16 vCPUs (AMD EPYC).", "Together these used 19 vCPU-minutes."]}}